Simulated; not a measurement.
{"formula": "ErPdPb", "space_group": "P-62m", "property": "phonon-limited electrical resistivity", "method": {"name": "An attempt at harmonic phonons and their coupling to the electrons by linear response in r²SCAN, without spin–orbit coupling, and then at the Boltzmann equation, whose result our own script scales to the converged plasma energy", "program": "our DFT code", "known_error": "In our tests, several metals that have been made had an imaginary phonon in PBEsol, and of the 48 that didn't, three had one in r²SCAN."}, "notes": ["Our DFT code relaxed the crystal again in r²SCAN, where its volume is the same. Linear response gave its harmonic phonons and their coupling to the electrons, on a mesh that stands for a supercell 11 Å wide. The electrons' smearing of 0.4 eV, with which the phonons were calculated, can hide a weak charge-density wave. For the sums over the Fermi surface, the phonons and their coupling were interpolated onto a much denser mesh.", "The 4f moments of Er, which would scatter the carriers too, are left out. Spin–orbit coupling is left out, which may matter with Pb.", "The remaining notes are on the crystal's structure and ground state.", "Er is calculated as trivalent, with its 4f electrons held in the core, so their moment and levels are left out. Its PAW file is pslibrary's, regenerated with an added f projector that was set by agreement with VASP.", "The ground state's values with spin–orbit coupling are our DFT code's without it, plus the changes that VASP finds in r²SCAN, since our DFT code can't add it with our PAW files that hold 4f electrons in the core."], "caution": "Some of these results are doubtful; see the notes after them.", "structure": {"cell": {"a": 7.774, "c": 3.796}, "sites": [["Er", "3f", 0.3972, 0, 0], ["Pd", "1a", 0, 0, 0], ["Pd", "2d", "1/3", "2/3", 0.5], ["Pb", "3g", 0.73, 0, 0.5]], "relaxed_in": "r²SCAN", "starting_structure": "a calculated one from the Materials Project"}, "values": {"resistivity_300K_microohm_cm": null}, "ground_state": {"method": "r²SCAN", "program": "our DFT code", "energy_above_hull_meV_per_atom": 0, "magnetic_order_without_4f_moments": "none"}, "notes_on_the_results": {"notes": ["No value is given. In r²SCAN it has an imaginary harmonic phonon, of 2.0i meV at q = (0, 0, 0.5) in the reciprocal axes of the cell that is given. The crystal may distort, or be held by its atoms' own motion, or the functional may be wrong. A mode this small can also come from too few k-points. In that phonon, Pd has 85% of the atoms' mean square displacement and Er 15%. That displacement is 85% along c and 15% in the plane of a and b. Of the mean square motion between Pd and its nearest neighbours (Pb and Er), 8% is along the bonds and the rest across them. There were 3 runs, in which the phonons' mesh, the k-points and the Fermi surface's mesh stood for supercells of the following widths. At 11, 34 and 91 Å, some phonons came out imaginary between the calculated wavevectors, and λ was 0.31. At 15, 30 and 106 Å, a calculated phonon was imaginary, at 1.9i meV. At 15, 46 and 106 Å, a calculated phonon was imaginary, at 2.0i meV. The last run that gave numbers is the one at 11, 34 and 91 Å.", "The run's numbers follow all the same. They may be far off.", "By the Boltzmann equation, phonons give a perfect crystal 48.6 μΩ cm at 300 K, as the inverse of its mean conductivity. It is 105 in the plane of a and b, and 23.4 along c.", "Carriers, in r²SCAN: a plasma energy of 3.21 eV, 0.30 states per eV per atom at the Fermi level, and a root mean square speed of 0.54 × 10⁶ m/s. The plasma energy is a root mean square over directions. It is 1.74 in the plane of a and b, and 4.98 along c.", "Scattering: λ = 0.31, and λ_tr = 0.46 with each collision counted by how much it turns the current. Half of λ_tr comes from phonons under 7.2 meV. The lifetime, by Drude's formula, is 9.78 fs.", "In μΩ cm, the resistivity is 1207 λ_tr over the square of the plasma energy in eV, times 0.99 for how fully 300 K excites the phonons, and times 0.92 for the rest: the current favours the states that scatter least, and the bands change within kT of the Fermi level. With only the temperature and the phonons' excitation changed, as in Ziman's formula, it rises by 0.340% per K at 300 K, and falls to 11.0 μΩ cm at 77 K, where that formula errs high. Half of the resistivity at 77 K comes from phonons under 6.9 meV.", "The mean free path, weighted by the current, is 6.43 nm. A square wire 8 nm wide along c, the best of three directions at right angles, would have 28.7 μΩ cm, if its walls scatter every electron diffusely. Wires in other directions may differ: in our two tests on cubic metals, they gave up to 7% more in NiAl, and about twice as much in ReO₃.", "By Drude's formula, the resistivity is scaled from the plasma energy on the Fermi surface's mesh to the converged one. The mean free path isn't scaled, and its change with the mesh isn't given. With an eighth of the points on the mesh for the Fermi surface, the resistivity comes out 3% lower, and changes by up to 4% along single directions, and the wire's differs by 3%. The full mesh's density of states is within 3% of the converged one. These numbers are from the run at 11, 34 and 91 Å. The usual correction of the interpolated phonons, from a finer mesh of k-points, couldn't be had, so they are interpolated plainly, which can put λ a fifth or more off.", "The remaining notes are on the crystal's structure and ground state.", "Learned potentials relaxed some other structures of this formula and put them higher, and DFT didn't calculate them, so one may still be lower."]}, "run_times": {"this_property": ["Our DFT code, r²SCAN single point, 2 runs (9 atoms): 14 s (54 k-points) and 39 s (637 k-points) on 4 vCPUs (Intel Xeon).", "Our DFT code, r²SCAN relaxation (9 atoms, 250 k-points, 6 steps): 51 s on 4 vCPUs (Intel Xeon).", "Our DFT code, r²SCAN relaxation (9 atoms, 637 k-points, 7 steps): 28 s on 16 vCPUs (Intel Xeon).", "Our DFT code, r²SCAN DFPT electron–phonon coupling with its ground state, Boltzmann resistivity and Eliashberg equations (9 atoms, 324 k-points, 12-point q-mesh, 6,144-point fine k- and q-mesh): 17 min on 60 vCPUs (Intel Xeon).", "Our DFT code, r²SCAN DFPT electron–phonon coupling with its ground state, Boltzmann resistivity and Eliashberg equations, completed despite an imaginary phonon, 2 runs (9 atoms, 16-point q-mesh, 5,488-point fine k- and q-mesh): 11 min (128 k-points) and 17 min (432 k-points) on 60 vCPUs (Intel Xeon).", "Together these used 45 vCPU-hours."]}}